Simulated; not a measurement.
{"material": "amorphous SiO₂/largely crystalline HfO₂ with an oxide layer of Mg", "family": "dipole layers between amorphous silica and largely crystalline hafnia", "design": {"dopant": "Mg", "codopant": null, "share": 50}, "added_cations_1e14_per_cm2": {"Mg": 7.26}, "method": "Learned potentials made this structure. NEP89 quenched the two films, and PET-MAD relaxed them, and then, with every mass set to 25 u, melted the middle of the stack at 5000 K, held it at 3200 K for 4.5 ps, cooled it to 1400 K in 9 ps and then to 100 K, and relaxed it. r²SCAN at 500 eV (PAW, Γ point, dipole correction) then relaxed it for up to 12 steps, towards 0.12 eV/Å. Atoms tagged 0 stayed where the potentials put them, and those tagged 2 moved as one body. A threshold shift is the vacuum step of a blank, which is the same stack with a layer of HfO₂, less this stack's.", "check_against_measurements": "This method missed its check: for six elements, differences between mean shifts were 0.32 V off, where 0.25 was allowed and predicting no change gives 0.44. That supports a large change's direction, and not its size. The other quantities are unchecked.", "limits": "There is no silicon channel, gate metal or fixed charge, and the layer was put at the interface by hand. The potentials have no explicit long-range electrostatics. PET-MAD's energies favour large dipoles more than r²SCAN's do, so it probably exaggerates differences between layers. The slab's free faces can set its gap.", "note": "This is one small glass. Its step scatters by about 0.8 V from glass to glass, so only the mean of many is a prediction. A state's shares are as the DFT code divides it among the atoms, and another division would give other shares.", "caution": "Some of these results are doubtful; see the notes after them.", "zero_of_the_shifts": "The blank only adds HfO₂ to HfO₂, which should shift nothing, yet its vacuum step lies 0.26 ± 0.05 V from that of the stack with no layer, for an unknown cause. So the zero of these shifts is unsure by about that much, and those from the blank were mostly more negative than the measured ones.", "threshold_shift_of_all_cells_V": {"mean": -0.404, "standard_error": 0.085, "cells": 128, "mean_from_the_stack_with_no_layer": -0.139}, "r2SCAN": {"vacuum_step_hafnia_less_silica_eV": -1.241, "slab_gap_eV": 4.314, "highest_filled_state_shares": {"O": 0.95, "Si": 0.02, "Hf": 0.01, "Mg": 0.01}, "lowest_empty_state_shares": {"O": 0.4, "Si": 0.0, "Hf": 0.6, "Mg": 0.0}, "threshold_shift_V": -0.098, "largest_force_left_eV_per_angstrom": 0.114, "dopants": {"Mg": {"effective_coordination_number": 4.04, "oxygen_bond_angstrom": 1.994, "share_of_its_oxygens_on_Si": 0.57, "share_of_its_oxygens_on_Hf": 0.61}}, "Si_O_Si_bridges": 41, "oxygens_on_one_Si": 15, "O_O_bonds": 0}, "structure_from_the_learned_potentials": {"cell_angstrom": [10.5, 10.5, 28.0], "elements": "O Si O O O O Si O O O Si O O O Si O O Si O Si O Si O O O Si O Si Si O Si Si O O O O Si O O O O O Si O O O O O Si Si Si Si O O O O O O O O Si O O Si Si Si O O Si O Si O Hf O O O Hf Hf Hf O O O Hf Hf O O O Hf Hf O O Hf O O O O Hf O O Hf Hf Hf O O O O O O Hf O Hf O O O O O Hf O Hf Hf O Hf O Hf O O O O O O Hf O Hf O O O O O Hf Hf O O O O O O Mg Mg Mg O Mg O Mg O Mg O O Mg Mg O", "tags": "1010111101100101101110101000101111011100001000010010101001000001011011002222222111221221121211111221122211222111212121212121212122112212121112111111111111111111", "positions_angstrom": [[5.241, 3.476, 14.586], [9.276, 6.598, 8.804], [4.249, 7.916, 12.428], [2.996, 5.014, 5.087], [10.476, 2.711, 10.903], [9.323, 7.329, 12.741], [2.033, 3.776, 12.533], [1.704, 8.412, 16.077], [1.563, 6.036, 6.818], [8.695, 6.288, 10.292], [1.579, 9.114, 14.614], [9.256, 2.443, 7.372], [2.486, 1.594, 8.812], [9.697, 0.871, 12.907], [8.118, 1.306, 7.261], [6.342, 0.236, 10.928], [9.936, 4.111, 17.47], [5.619, 5.34, 8.358], [3.847, 0.804, 11.155], [2.765, 0.007, 10.233], [7.826, 10.208, 14.284], [3.418, 9.474, 7.341], [5.413, 0.427, 13.338], [8.483, 7.932, 8.286], [5.592, 2.671, 11.873], [4.455, 5.193, 5.79], [5.246, 6.572, 5.428], [1.819, 4.564, 6.155], [6.207, 10.017, 14.421], [4.248, 5.209, 7.448], [5.257, 1.105, 11.85], [1.309, 2.464, 9.878], [2.336, 9.186, 11.104], [2.333, 3.457, 10.898], [0.328, 7.123, 8.751], [6.868, 7.438, 11.928], [9.579, 1.506, 11.424], [2.428, 6.531, 11.18], [0.644, 3.569, 8.659], [4.739, 2.2, 7.504], [10.146, 8.079, 6.377], [4.772, 8.794, 6.766], [8.228, 6.512, 11.848], [6.522, 4.073, 7.839], [7.016, 1.912, 6.227], [3.622, 9.763, 8.944], [6.17, 6.789, 7.886], [9.048, 0.191, 10.502], [5.922, 2.996, 6.748], [5.887, 7.631, 6.513], [7.593, 0.897, 10.208], [8.675, 8.676, 6.86], [4.007, 5.59, 15.478], [8.685, 10.321, 6.909], [1.32, 0.845, 10.5], [0.257, 4.085, 6.052], [2.465, 3.141, 6.676], [7.817, 4.995, 12.363], [2.119, 8.528, 7.194], [7.323, 1.287, 8.675], [10.026, 3.853, 7.505], [3.101, 0.407, 6.608], [5.366, 3.873, 5.488], [5.648, 7.41, 13.006], [0.922, 7.451, 7.257], [4.424, 4.843, 14.151], [5.571, 5.816, 13.431], [9.201, 5.213, 7.905], [2.686, 7.884, 11.939], [5.412, 5.102, 9.944], [3.167, 1.871, 7.356], [7.318, 8.254, 6.023], [9.71, 2.368, 21.383], [8.355, 9.372, 22.844], [3.104, 5.868, 22.854], [8.355, 5.868, 22.845], [9.723, 5.867, 21.376], [7.053, 4.116, 22.483], [9.723, 9.369, 21.375], [9.607, 5.996, 19.258], [7.086, 5.937, 18.338], [0.392, 5.667, 15.402], [1.808, 7.618, 22.483], [7.06, 7.619, 22.475], [5.698, 10.454, 15.901], [8.296, 0.632, 20.893], [5.905, 2.37, 22.912], [0.125, 2.219, 17.725], [8.228, 7.543, 18.779], [3.047, 4.11, 20.902], [8.053, 2.262, 11.058], [1.8, 0.62, 22.491], [9.213, 0.558, 17.021], [3.894, 9.481, 18.953], [7.084, 5.3, 15.662], [2.172, 5.543, 17.971], [3.102, 7.45, 18.662], [0.652, 2.368, 22.913], [5.576, 4.116, 21.099], [9.101, 1.3, 14.904], [3.371, 4.079, 18.789], [4.47, 5.868, 21.381], [0.327, 4.116, 21.1], [5.915, 5.873, 22.903], [9.489, 9.368, 19.185], [6.529, 1.472, 18.06], [3.059, 7.62, 20.899], [5.574, 0.622, 21.099], [4.458, 2.37, 21.39], [9.238, 2.224, 19.208], [3.002, 0.85, 18.684], [4.288, 5.851, 19.307], [5.916, 9.367, 22.905], [5.991, 8.396, 14.252], [5.585, 7.62, 21.087], [3.607, 1.41, 16.787], [7.053, 0.621, 22.482], [10.469, 9.613, 14.839], [4.47, 9.37, 21.383], [0.18, 9.206, 17.218], [3.096, 2.371, 22.871], [0.286, 5.972, 17.331], [8.297, 4.109, 20.894], [5.551, 2.063, 16.483], [0.663, 5.872, 22.907], [0.442, 2.047, 15.72], [3.104, 9.371, 22.855], [4.25, 2.306, 19.351], [0.326, 0.623, 21.1], [3.045, 0.632, 20.904], [5.578, 5.759, 16.92], [1.195, 0.32, 17.994], [1.802, 4.115, 22.49], [8.347, 2.37, 22.862], [7.285, 2.205, 15.397], [0.337, 7.619, 21.09], [4.952, 3.908, 17.429], [8.31, 7.62, 20.889], [8.066, 0.438, 18.765], [7.279, 4.031, 14.23], [6.998, 9.175, 18.481], [0.662, 9.366, 22.906], [1.826, 2.726, 18.625], [9.38, 7.599, 17.102], [1.181, 7.862, 18.397], [9.106, 3.216, 14.187], [0.416, 6.435, 13.57], [8.465, 4.364, 18.881], [0.405, 3.823, 14.625], [1.998, 2.711, 13.718], [2.363, 1.447, 15.105], [0.79, 4.726, 12.837], [5.35, 9.317, 17.472], [2.595, 10.265, 14.339], [3.616, 5.103, 10.81], [4.63, 7.521, 17.3], [1.683, 7.974, 13.36], [9.257, 9.304, 13.227], [6.788, 3.873, 10.981], [3.461, 4.616, 12.841]]}, "structure_after_r2SCAN": {"cell_angstrom": [10.5, 10.5, 28.0], "elements": "O Si O O O O Si O O O Si O O O Si O O Si O Si O Si O O O Si O Si Si O Si Si O O O O Si O O O O O Si O O O O O Si Si Si Si O O O O O O O O Si O O Si Si Si O O Si O Si O Hf O O O Hf Hf Hf O O O Hf Hf O O O Hf Hf O O Hf O O O O Hf O O Hf Hf Hf O O O O O O Hf O Hf O O O O O Hf O Hf Hf O Hf O Hf O O O O O O Hf O Hf O O O O O Hf Hf O O O O O O Mg Mg Mg O Mg O Mg O Mg O O Mg Mg O", "tags": "1010111101100101101110101000101111011100001000010010101001000001011011002222222111221221121211111221122211222111212121212121212122112212121112111111111111111111", "positions_angstrom": [[4.99, 3.362, 14.338], [9.276, 6.598, 8.804], [4.217, 7.824, 12.135], [2.996, 5.014, 5.087], [10.396, 2.59, 10.786], [9.24, 7.196, 12.635], [1.908, 3.733, 12.332], [1.877, 8.323, 16.015], [1.563, 6.036, 6.818], [8.657, 6.214, 10.226], [1.654, 8.854, 14.48], [9.256, 2.443, 7.372], [2.486, 1.594, 8.812], [9.761, 0.643, 12.776], [8.118, 1.306, 7.261], [6.218, 0.132, 10.77], [9.638, 3.898, 17.087], [5.619, 5.34, 8.358], [3.709, 0.77, 11.126], [2.674, -0.063, 10.19], [7.74, 10.035, 14.014], [3.418, 9.474, 7.341], [5.323, 0.32, 13.177], [8.483, 7.932, 8.286], [5.578, 2.582, 11.735], [4.455, 5.193, 5.79], [5.246, 6.572, 5.428], [1.819, 4.564, 6.155], [6.123, 9.872, 14.21], [4.248, 5.209, 7.448], [5.175, 1.026, 11.714], [1.252, 2.406, 9.785], [2.202, 9.11, 11.02], [2.278, 3.368, 10.749], [0.328, 7.123, 8.751], [6.807, 7.348, 11.78], [9.63, 1.278, 11.287], [2.373, 6.467, 10.881], [0.644, 3.569, 8.659], [4.739, 2.2, 7.504], [10.146, 8.079, 6.377], [4.772, 8.794, 6.766], [8.14, 6.405, 11.746], [6.522, 4.073, 7.839], [7.016, 1.912, 6.227], [3.622, 9.763, 8.944], [6.17, 6.789, 7.886], [8.991, -0.002, 10.376], [5.922, 2.996, 6.748], [5.887, 7.631, 6.513], [7.55, 0.76, 10.176], [8.675, 8.676, 6.86], [3.76, 5.51, 15.214], [8.685, 10.321, 6.909], [1.181, 0.738, 10.35], [0.257, 4.085, 6.052], [2.465, 3.141, 6.676], [7.704, 4.888, 12.183], [2.119, 8.528, 7.194], [7.323, 1.287, 8.675], [10.026, 3.853, 7.505], [3.101, 0.407, 6.608], [5.366, 3.873, 5.488], [5.555, 7.29, 12.806], [0.922, 7.451, 7.257], [4.24, 4.761, 13.922], [5.441, 5.702, 13.235], [9.201, 5.213, 7.905], [2.638, 7.756, 11.736], [5.394, 5.053, 9.92], [3.167, 1.871, 7.356], [7.318, 8.254, 6.023], [9.42, 2.192, 20.959], [8.065, 9.196, 22.42], [2.814, 5.692, 22.43], [8.064, 5.692, 22.421], [9.432, 5.691, 20.953], [6.763, 3.94, 22.059], [9.432, 9.194, 20.951], [9.303, 5.8, 18.859], [6.816, 5.791, 18.053], [0.2, 5.526, 15.123], [1.518, 7.442, 22.06], [6.769, 7.443, 22.051], [5.61, 10.326, 15.674], [8.006, 0.456, 20.469], [5.615, 2.194, 22.488], [-0.117, 2.034, 17.367], [7.957, 7.414, 18.379], [2.756, 3.935, 20.478], [8.049, 2.042, 11.099], [1.51, 0.444, 22.067], [8.967, 0.433, 16.632], [3.635, 9.305, 18.573], [6.881, 5.077, 15.444], [1.898, 5.356, 17.574], [2.819, 7.291, 18.139], [0.362, 2.192, 22.489], [5.285, 3.94, 20.675], [8.879, 1.228, 14.613], [3.101, 3.908, 18.387], [4.18, 5.693, 20.957], [0.036, 3.94, 20.676], [5.624, 5.698, 22.479], [9.24, 9.205, 18.764], [6.404, 1.529, 17.695], [2.768, 7.445, 20.475], [5.284, 0.446, 20.675], [4.168, 2.194, 20.966], [9.014, 2.034, 18.843], [2.748, 0.665, 18.292], [4.021, 5.705, 18.847], [5.625, 9.191, 22.481], [5.854, 8.259, 14.074], [5.295, 7.444, 20.663], [3.409, 1.202, 16.421], [6.763, 0.445, 22.058], [10.5, 9.16, 14.692], [4.179, 9.194, 20.959], [-0.011, 8.991, 16.902], [2.806, 2.195, 22.448], [-0.014, 5.766, 17.042], [8.007, 3.934, 20.471], [5.314, 1.95, 16.126], [0.373, 5.696, 22.484], [0.247, 1.886, 15.376], [2.814, 9.196, 22.431], [3.991, 2.123, 18.938], [0.036, 0.447, 20.676], [2.755, 0.456, 20.48], [5.338, 5.595, 16.663], [0.926, 0.142, 17.652], [1.511, 3.94, 22.066], [8.056, 2.194, 22.438], [7.026, 2.04, 14.992], [0.047, 7.443, 20.666], [4.675, 3.737, 17.068], [8.02, 7.445, 20.466], [7.798, 0.309, 18.357], [7.046, 3.886, 13.952], [6.736, 9.055, 18.128], [0.372, 9.19, 22.482], [1.586, 2.55, 18.21], [9.124, 7.427, 16.72], [0.843, 7.601, 18.078], [8.906, 3.115, 13.915], [0.339, 6.324, 13.369], [8.144, 4.165, 18.47], [0.207, 3.699, 14.341], [1.885, 2.667, 13.507], [2.15, 1.281, 14.774], [0.628, 4.638, 12.568], [5.088, 9.159, 17.128], [2.49, 10.098, 14.052], [3.543, 5.012, 10.609], [4.47, 7.379, 16.924], [1.762, 7.71, 13.229], [9.255, 9.119, 13.118], [6.795, 3.726, 10.787], [3.305, 4.602, 12.607]]}, "notes_on_the_results": {"known_limit": "The melt's height was fixed by an assumed volume for each oxide, mostly near its crystal's, so the added thickness largely repeats that input, and says little about which volumes suit a glass. Also, the blank's own HfO₂ opens about two Si–O–Si bridges a cell, and leaves about four more oxygens on one Si, so a gain in bridges against the blank needn't mean that a layer makes any. "}, "run_times": ["melt and quench of 2 cells with the learned potential PET-MAD, 64 runs (160 atoms): 1,959 to 4,689 s each on 4 vCPUs (AMD EPYC, Intel Xeon).", "r²SCAN relaxation, 128 runs (160 atoms): 95 to 532 s each on 16 vCPUs (AMD EPYC, Intel Xeon).", "HSE06 single point, 4 runs (160 atoms): 400 to 609 s each on 16 vCPUs (AMD EPYC, Intel Xeon)."]}